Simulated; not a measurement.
{"material": "amorphous Ge₃₆Se₆₄", "family": "selector and phase-change alloys", "design": {"base": "Ge", "second": "Se", "second_percent": 64, "third": null, "third_percent": 0, "fourth": null, "fourth_percent": 0}, "nominal_atomic_percent": {"Ge": 36.0, "Se": 64.0}, "method": "A learned potential (a NEP) cooled 6 melts of about 100 atoms (starting temperature 1200 K) at 0.7 K/ps, under 0.3 GPa, and another, PET-MAD, annealed them. r²SCAN+rVV10 then relaxed each glass's atoms and volume at 0 K. The melts were cooled under a load, which was chosen to bring six trial glasses near their measured densities. So fast a quench leaves more disorder than a real glass has, and the composition may really crystallise or unmix. VASP then calculated the cells in r²SCAN+rVV10 at one k-point, without spin. A cell counts as relaxed if no force is over 0.15 eV/Å. A learned potential proposes how the ions follow a strain or a field, and directions in which it slides are pinned. That can leave one cell's modulus a fifth too high. The moduli are Voigt's averages, an upper bound. Neighbours are counted within 0.4 Å of the sum of their covalent radii but not across four-membered rings, and their means are over the atoms. The mean bond length averages each kind of bond's median. The formation energy is from the elements' crystals and molecules, whose runs had their own cutoff and k-meshes, with no correction. The electrons' responses are plain r²SCAN's. The spectrum is of independent electrons on a finer mesh, with the empty bands raised by HSE06's shift. Tauc's line is fitted where α is 100,000 to 400,000 per cm. The index is at 1550 nm, from that spectrum alone. The index leaves out the defects' absorption, below the Tauc gap or under 0.25 eV in r²SCAN. A nearly gapless cell's index can be a fifth from the others'.", "check_against_measurements": {"summary": "Against measurements on chalcogenide films and glasses, this method's mean error, and its root-mean-square error in a change, were: density 3% low and 4% (32 cases, and 1 with no value); Young's modulus 14% low and 20% (32 cases); index 7% high and 11% (18 cases); dielectric constant κ 4% high and 24% (8 cases, and 2 with no value); Tauc gap 22% low and 29% (27 cases). Over amorphous materials of all sorts, they were 1% high and 2% for 50 bond lengths, and 1% high and 13% for 53 coordination numbers. Between like materials the Tauc gap did no better than predicting no change. There were too few cases to judge dielectric constant κ. No formation energy or thermal conductivity was compared.", "properties": {"density": {"bar": "met", "least_change_taken_as_resolved": "10%"}, "Young's modulus": {"bar": "missed, with an error in a change of 20%, against a bar of 13% and 44% for predicting no change", "least_change_taken_as_resolved": "22%"}, "refractive index": {"bar": "missed, with an error in a change of 11%, against a bar of 3.5% and 22% for predicting no change", "least_change_taken_as_resolved": "13%"}, "mean bond length": {"bar": "missed, with an error in a change of 2.7% among films, against a bar of 2% and 22% for predicting no change", "least_change_taken_as_resolved": "4%"}, "mean coordination number": {"bar": "missed, with an error in a change of 13% (15% among films), against a bar of 10% and 69% for predicting no change", "least_change_taken_as_resolved": "17%"}}, "failed": {"Tauc gap, between like materials": "an error in a change of 29%, against a bar of 9% and 24% for predicting no change"}}, "remarks": ["Tauc's line is fitted to the cells' mean r²SCAN spectrum of independent electrons, raised by that much, where α is 100,000 to 400,000 cm⁻¹."], "density_g_per_cm3": {"mean": 4.201, "standard_error": 0.019, "cells": 6}, "youngs_modulus_gpa": {"mean": 17.426, "standard_error": 0.67, "cells": 6}, "refractive_index": {"mean": 2.561, "standard_error": 0.03, "cells": 4}, "static_dielectric_constant": {"mean": 9.2, "standard_error": 0.312, "cells": 4}, "tauc_gap_ev": {"mean": 1.451, "standard_error": 0.09, "cells": 4}, "mean_coordination": {"mean": 2.713, "standard_error": 0.008, "cells": 6}, "mean_bond_length_angstrom": {"mean": 2.386, "standard_error": 0.001, "cells": 6}, "formation_energy_ev_per_atom": {"mean": -0.198, "standard_error": 0.002, "cells": 6}, "reuss_lower_bound_on_youngs_modulus_gpa": 15.074, "neighbours": {"Ge": {"Ge": {"number": 0.083, "median_distance_angstrom": 2.54}, "Se": {"number": 3.708, "median_distance_angstrom": 2.384}}, "Se": {"Ge": {"number": 2.086, "median_distance_angstrom": 2.384}, "Se": {"number": 0.021, "median_distance_angstrom": 2.345}}}, "spectrum": {"note": "Near and below the gap it includes the defect states that so fast a quench leaves.", "photon_energy_ev": [0.5, 1.0, 1.5, 2.0, 2.5, 3.0, 3.5, 4.0, 4.5], "epsilon_2": [0.0, 0.016, 0.458, 1.142, 2.484, 4.268, 5.115, 5.489, 6.331]}, "notes_on_the_results": {"remarks": ["HSE06's highest filled and lowest empty levels at Γ, which may be a defect's, lie 1.23, 1.72, 1.43, 1.49 eV apart in the cells. It puts the six levels on each side of the gap 0.52 eV further apart, on average, than r²SCAN does.", "The cells' own indices are 2.642, 2.523, 2.512, 2.566, and those cells' mean density is 4.227 g/cm³."]}, "run_times": ["melt and quench on a learned NEP in LAMMPS, and an anneal on PET-MAD-S 1.6, 6 runs (100 atoms): 1,339 to 1,362 s each on 4 vCPUs (AMD EPYC).", "r²SCAN+rVV10 relaxation in VASP, 6 runs (100 atoms): 632 to 1,674 s each on 16 vCPUs (AMD EPYC, Intel Xeon).", "r²SCAN response to a field in VASP, 4 runs (100 atoms): 1,299 to 1,549 s each on 16 vCPUs (AMD EPYC).", "r²SCAN+rVV10 force constants in VASP, 4 runs (100 atoms): 442 to 627 s each on 16 vCPUs (AMD EPYC, Intel Xeon).", "r²SCAN+rVV10 elastic constants in VASP, 6 runs (100 atoms): 721 to 1,380 s each on 16 vCPUs (AMD EPYC, Intel Xeon).", "HSE06 levels in VASP, 4 runs (100 atoms): 138 to 206 s each on 16 vCPUs (AMD EPYC).", "r²SCAN optical spectrum in VASP, 4 runs (100 atoms): 346 to 585 s each on 16 vCPUs (AMD EPYC, Intel Xeon)."]}